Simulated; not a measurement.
{"formula": "Y4TeSeS2", "space_group": "P2/m", "property": "plasma frequency and Fermi velocity", "method": {"name": "r²SCAN", "program": "The DFT code and BoltzTraP2 26.3.1", "known_error": "In our tests on 28 metals, its plasma frequencies missed the measured ones by 13% in the median and were mostly too high, most of all in the magnets Fe and FeSn, at 1.7 and 2.6 times the measured."}, "notes": ["BoltzTraP2 interpolated the bands from 2194 irreducible k-points. The sums over the Fermi surface are at 300 K, without spin–orbit coupling. The plasma frequency is Drude's, unscreened. All electrons are taken to have one mean free path λ, which isn't calculated. Correlations that make electrons heavier are left out."], "structure": {"cell": {"a": 7.018, "b": 4.032, "c": 7.137, "beta": 108.97}, "sites": [["Y", "2m", 0.2506, 0, 0.7163], ["Y", "2n", 0.2747, 0.5, 0.2916], ["Te", "1a", 0, 0, 0], ["Se", "1e", 0.5, 0.5, 0], ["S", "1f", 0, 0.5, 0.5], ["S", "1g", 0.5, 0, 0.5]], "relaxed_in": "r²SCAN", "starting_structure": "a calculated one from the Alexandria database"}, "values": {"plasma_frequency_eV": 2.74, "rms_fermi_velocity_1e5_m_per_s": 4.88, "resistivity_times_mean_free_path_1e-16_ohm_m2": 34.2, "lowest_plasma_frequency_eV": 1.59, "highest_plasma_frequency_eV": 3.22, "resistivity_times_mean_free_path_along_best_axis_1e-16_ohm_m2": 25.7, "resistivity_times_mean_free_path_along_worst_axis_1e-16_ohm_m2": 86.8}, "ground_state": {"method": "r²SCAN", "program": "dft", "energy_above_hull_meV_per_atom": 33, "magnetic_order": "none"}, "notes_on_the_results": {"notes": ["The plasma frequency is 3.22 eV along b, 3.10 at 2° from a and 1.59 at 2° from the normal to the ab plane, with a root mean square of 2.74. On their own k-mesh, these sums have 0.29 states per eV and atom at the Fermi level.", "The resistivity times λ is 25.7 × 10⁻¹⁶ Ω m² along b, 26.9 at 2° from a and 86.8 at 2° from the normal to the ab plane, with a harmonic mean of 34.2."]}, "run_times": {"this_property": ["r²SCAN single point with band energies, 7 runs (8 atoms, 240 k-points): from 6 s (bands at 113 k-points) to 28 s (bands at 2,194 k-points) on 16 vCPUs, summing to 1.8 min.", "BoltzTraP2, band interpolation and Boltzmann transport, 4 runs (8 atoms, 4 bands): from 4 s (113 irreducible k-points) to 22 s (2,194 irreducible k-points) on 4 vCPUs (Intel Xeon), summing to 35 s.", "Together these used 32 vCPU-minutes."]}}